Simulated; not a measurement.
{"reaction": "Mg(acac)2(thf) → Mg(acac)2 + THF", "what": "Loss of thf from bis(acetylacetonato)(tetrahydrofuran)magnesium as a neutral molecule, in the gas", "ligands": {"acac": "acetylacetonato", "thf": "tetrahydrofuran"}, "about": "Each species is calculated as one uncharged molecule in vacuum, in its lowest form found, whatever its form in a real solid, liquid or vapour. Molecules are chosen to fill series, and some have never been made.", "series": ["Loss of L from Mg(acac)2L as a neutral molecule, in the gas"], "method": {"program": "The DFT code, in Gaussian basis sets, with all electrons and scalar relativity (X2C).", "structures": "Shapes, conformers and spins were searched with the learned potential OrbMol-v2. The lowest few of each spin were then relaxed in PBE0-D3(BJ), which also gave the harmonic vibrations. That used x2c-TZVPPall on C and H, and the energies' basis on other atoms.", "energies": "Single points on those structures, each with a search for lower electronic states, in x2c-TZVPPall (quadruple zeta from K on) with added diffuse functions, and with no counterpoise correction. Open shells are unrestricted, and so is a singlet where that lowers it. Each species has the spin that is lowest in ωB97M-V, which is the main method. ωB97M(2) is a double hybrid.", "thermal_terms": "An ideal gas at 1 bar, of rigid rotors with PBE0-D3(BJ)'s unscaled harmonic vibrations. The entropy of modes under about 100 cm⁻¹ is damped by Grimme's formula. Only one conformer counts, so entropies and free energies of floppy molecules are rough. All the methods share these terms, and the spin–orbit shift.", "charges_and_bond_orders": "Intrinsic charges and spin populations come from the DFT code's own form of intrinsic atomic orbitals, and bond orders are Wiberg–Mayer indices in similar orbitals.", "spin_orbit_coupling": "Only degenerate radicals' first-order lowering is counted, from their PBE0 orbitals, or for a free atom from the DFT code's built-in PBE atom."}, "check_against_measurements": "This reaction counts as unchecked, as the check had too few cases like it. On 25 measured binding enthalpies of neutral ligands (mostly CO on transition metals, and amines and ethers on group 13), ωB97M-V is off by a mean of 13 kJ/mol (12%), and misses the marks that were set beforehand.", "check_of_the_search": "Of 139 random reactions that were searched again, with 2.5 times the effort and other random starts, 0 of 263 species and 2 of 32 saddles came out over 4 kJ/mol lower. The largest fall in a barrier was 41 kJ/mol (13%). The reaction enthalpies moved by a mean of 0.1 kJ/mol (0.04%). That leaves out 1 whose repeat hadn't ended.", "products_less_reactants": {"enthalpy_at_298_K_kJ_per_mol": {"ωB97M-V": 56.8, "PBE0-D3(BJ)": 50.3, "r²SCAN-D4": 54.5, "ωB97M(2)": 57.0}, "agreement": "The 4 values agree on its sign. They span 7 kJ/mol, or 12% of ωB97M-V's.", "its_parts_kJ_per_mol": {"ωB97M-V electronic energy": 63.6, "spin–orbit shift": 0.0, "PBE0-D3(BJ) zero-point energy": -5.4, "heating to 298 K": -1.4}, "PBE0-D3(BJ)_entropy_at_298_K_J_per_mol_K": 162, "ωB97M-V_Gibbs_energy_at_1_bar_kJ_per_mol": {"298 K": 8, "500 K": -27, "700 K": -61}, "D3(BJ)_dispersion's_part_of_PBE0's_value_kJ_per_mol": 26.0}, "the_broken_bond_in_PBE0-D3(BJ)": {"ligand": "thf", "distances_Å": {"Mg–O": 2.113}, "bond_order": 0.1, "relaxed_force_constant_N_per_m": 62, "ligand's_intrinsic_charge_e": 0.03, "ligand's_Bader_charge_e": 0.01, "electronic_energy_to_part_the_unrelaxed_fragments_kJ_per_mol": 102, "their_relaxation_afterwards_kJ_per_mol": {"the rest": -43, "the ligand": -2}}, "ceilings_on_the_rate": {"method": "A rough ceiling, as no path was searched: the equilibrium constant, times the rate at which the two products would rejoin if every collision of hard spheres 5 Å across did so, and at most kT/h. A barrier to rejoining, a change of spin or the need to line up makes the real rate lower, perhaps by powers of ten. It's the forward rate alone, in the high-pressure limit, so a small molecule at a reactor's pressure can be far slower, and a surface far faster. The rates aren't checked against measurements, and an error of 10 kJ/mol changes one 8-fold at 300 °C. The methods share their entropies, whose error can be tenfold too, and isn't in the spread.", "200 °C": {"log10_of_the_rate_per_s": {"ωB97M-V": 12.2, "PBE0-D3(BJ)": 12.9, "r²SCAN-D4": 12.4, "ωB97M(2)": 12.1}, "spread_across_methods_in_powers_of_ten": 0.7, "in_ωB97M-V": {"set_by": "the products' parting", "ΔH_kJ_per_mol": 54, "log10_of_the_prefactor_of_exp(−ΔH/RT)_per_s": 18.1}}, "300 °C": "In every method it's at the cap that kT/h sets, 10^13.1 per s, so the energies don't limit it.", "400 °C": "In every method it's at the cap that kT/h sets, 10^13.1 per s, so the energies don't limit it."}, "species": [{"species": "Mg(acac)2(thf)", "name": "bis(acetylacetonato)(tetrahydrofuran)magnesium", "formula": "C14H22MgO5", "spin": "singlet", "starts_relaxed": {"by the learned potential": 48, "by DFT, until clearly higher": 4}, "in_PBE0-D3(BJ)": {"bonds_to_the_centre": [{"ligand": "acac", "count": 1, "binds": "by 2 of its 2 possible donor atoms", "distances_Å": {"Mg–O": [1.986, 2.007]}, "sum_of_those_bonds'_orders": 0.28, "ligand's_intrinsic_charge_e": -0.84}, {"ligand": "acac", "count": 1, "binds": "by 2 of its 2 possible donor atoms", "distances_Å": {"Mg–O": [1.972, 2.001]}, "sum_of_those_bonds'_orders": 0.29, "ligand's_intrinsic_charge_e": -0.84}, {"ligand": "thf", "count": 1, "distances_Å": {"Mg–O": 2.113}, "bond_order": 0.1, "relaxed_force_constant_N_per_m": 62, "ligand's_intrinsic_charge_e": 0.03}], "angles_degrees": {"O–Mg–O": [88, 90, 93, 103, 121, 136, 178]}, "centre's_charge_e": {"intrinsic": 1.64, "Bader": 1.77}, "dipole_moment_D": 2.97, "highest_filled_level_eV": -6.15, "orbital_gap_eV": 5.32, "zero_point_energy_kJ_per_mol": 907.2, "entropy_at_298_K_J_per_mol_K": 682, "strongest_harmonic_infrared_bands_[cm⁻¹,km/mol]": [[497, 166], [1459, 231], [1549, 479], [1573, 805], [1665, 1063]], "atoms_Å": "Mg 0.000 0.000 0.000; C 0.191 3.449 -2.551; C 0.633 2.450 -1.520; O -0.177 1.515 -1.272; C 1.884 2.611 -0.912; C 2.394 1.747 0.068; C 3.745 2.036 0.658; O 1.804 0.723 0.502; H -0.738 3.915 -2.217; H -0.036 2.925 -3.482; H 0.936 4.220 -2.740; H 2.485 3.461 -1.203; H 4.404 1.183 0.478; H 4.202 2.936 0.251; H 3.644 2.136 1.741; C -1.596 -0.975 3.850; C -1.537 -0.860 2.354; O -0.484 -0.350 1.880; C -2.622 -1.312 1.594; C -2.672 -1.251 0.195; C -3.892 -1.770 -0.513; O -1.759 -0.787 -0.538; H -0.747 -1.569 4.195; H -1.487 0.020 4.287; H -2.522 -1.426 4.202; H -3.470 -1.730 2.117; H -3.594 -2.565 -1.200; H -4.647 -2.151 0.172; H -4.320 -0.968 -1.117; C 2.817 -0.947 -2.436; C 1.571 -0.883 -3.341; C 0.490 -1.592 -2.531; O 0.926 -1.496 -1.171; C 2.336 -1.715 -1.211; H 3.661 -1.444 -2.914; H 3.132 0.057 -2.154; H 1.287 0.151 -3.529; H 1.726 -1.369 -4.304; H -0.499 -1.144 -2.593; H 0.421 -2.653 -2.793; H 2.511 -2.791 -1.316; H 2.752 -1.364 -0.270"}}, {"species": "Mg(acac)2", "name": "bis(acetylacetonato)magnesium", "formula": "C10H14MgO4", "spin": "singlet", "starts_relaxed": {"by the learned potential": 32, "by DFT, until clearly higher": 1}, "in_PBE0-D3(BJ)": {"bonds_to_the_centre": [{"ligand": "acac", "count": 2, "binds": "by 2 of its 2 possible donor atoms", "distances_Å": {"Mg–O": [1.942, 1.942]}, "sum_of_those_bonds'_orders": 0.32, "ligand's_intrinsic_charge_e": -0.83}], "angles_degrees": {"O–Mg–O": [93, 118]}, "centre's_charge_e": {"intrinsic": 1.66, "Bader": 1.77}, "dipole_moment_D": 0.0, "highest_filled_level_eV": -6.64, "orbital_gap_eV": 5.39, "zero_point_energy_kJ_per_mol": 594.4, "entropy_at_298_K_J_per_mol_K": 547, "strongest_harmonic_infrared_bands_[cm⁻¹,km/mol]": [[547, 156], [1452, 447], [1520, 630], [1573, 917], [1651, 1184]], "atoms_Å": "Mg 0.000 0.000 0.000; C -1.917 2.433 2.884; C -1.479 1.197 2.156; O -0.734 1.383 1.150; C -1.909 -0.053 2.619; C -1.576 -1.283 2.035; C -2.111 -2.546 2.641; O -0.843 -1.427 1.013; H -2.450 3.083 2.188; H -1.032 2.980 3.217; H -2.553 2.216 3.739; H -2.544 -0.071 3.492; H -1.272 -3.189 2.917; H -2.732 -2.364 3.515; H -2.689 -3.083 1.887; C 4.027 -0.095 -1.298; C 2.530 -0.033 -1.365; O 1.925 -0.063 -0.254; C 1.909 0.052 -2.618; C 0.524 0.116 -2.825; C 0.000 0.206 -4.227; O -0.348 0.107 -1.908; H 4.389 0.743 -0.698; H 4.321 -1.009 -0.778; H 4.495 -0.068 -2.280; H 2.545 0.069 -3.491; H -0.595 1.116 -4.325; H 0.792 0.207 -4.973; H -0.672 -0.635 -4.408"}}, {"species": "THF", "name": "tetrahydrofuran", "formula": "C4H8O", "smiles": "C1CCOC1", "spin": "singlet"}], "run_times": ["search over shapes, conformers and spins, with the learned potential OrbMol-v2, 3 runs (13 to 42 atoms): 16 to 633 s each on 4 vCPUs (AMD EPYC).", "PBE0-D3(BJ) relaxations and vibrations, in the DFT code, 2 runs (29 to 42 atoms): 224 to 879 s each on 16 vCPUs (AMD EPYC).", "single points in four functionals, with PBE0's charges and bond orders, in the DFT code, 2 runs (29 to 42 atoms): 150 to 333 s each on 16 vCPUs (AMD EPYC).", "PBE0-D3(BJ) relaxations and vibrations, in the DFT code (13 atoms): 22 s on 4 vCPUs (AMD EPYC).", "single points in four functionals, with PBE0's charges and bond orders, in the DFT code (13 atoms): 46 s on 4 vCPUs (AMD EPYC).", "PBE0-D3(BJ) single points of the two unrelaxed fragments, in the DFT code (29 atoms): 26 s on 16 vCPUs (AMD EPYC)."]}